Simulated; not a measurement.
{"material": "amorphous In₃₈Sn₃₄W₁₈Si₁₀ oxide", "nominal_atomic_percent": {"In": 12.71, "O": 66.56, "Si": 3.34, "Sn": 11.37, "W": 6.02}, "how_its_cells_were_made": "The learned potential PET-MAD-S 1.6 cooled 6 melts of about 98 atoms (starting temperature 3200 to 3700 K) at 71 to 82 K/ps, with its pressure corrected to DFT's, to 45% of their starting temperature, and then to 300 K in a few ps. VASP, in r²SCAN+rVV10 without spin, then relaxed each glass's atoms and volume at 0 K. Springs kept the hot anions from pairing. So fast a quench leaves more disorder than a real glass has, and the composition may really crystallise or unmix.", "cells": 6, "density": {"method": "The volume that VASP's r²SCAN+rVV10 gave after the learned potential's quench.", "known_error": "It was 4% from the measured density (root mean square) in 45 oxide glasses and dense films.", "g_per_cm3": 6.34}, "thermal_conductivity": {"method": "Calculated by the harmonic theory of Allen and Feldman, in r²SCAN+rVV10 without spin, by our plane-wave PAW DFT code. That relaxed each cell's atoms again at its volume, to 0.003 eV/Å, and found its force constants by perturbation theory, at 500 eV and Γ. They were interpolated to 4×4×4 wavevectors, with the long-ranged forces of the Born charges. A mode's diffusivity sums its couplings to the others by the heat flux, and we gave that sum's delta function a Gaussian's standard deviation of 1 to 1.1 meV, which is four spacings of the lower half of the modes. The modes have Bose–Einstein statistics, and the structure is frozen at every temperature. Anharmonicity, the long free paths of sound waves, any electrons' heat and a film's interfaces are left out.", "known_error": "It usually reads low, and it failed its check on films. For about 55 bulk oxide glasses at room temperature, it gave a median 0.8 of the measured value, and 0.65 to 1.1 for eight in ten. About a quarter of those were measured as diffusivities, which we multiplied by our own heat capacities. For 19 oxide and nitride films the median was 0.8 too, but that range was 0.5 to 1.6, and it predicted the changes between one laboratory's films no better than assuming none. In–Zn and In–Ga–Zn oxides read 0.45 to 0.75, and no oxide of Hf or Zr could be checked. Other temperatures are nearly unchecked, and the cold values can be much lower still, as Si₃N₄'s was at 100 K.", "numerical_tests": "In tests on three to fourteen oxide cells each, other k-points, a higher cutoff or HSE06 moved the value at 300 K by under 2%. Twice the atoms moved Al₂O₃'s by 2%, and SiO₂'s by −1 ± 8%. VASP's force constants, with our own sum, agreed within 3% in two cells.", "at_300_k_w_per_m_k": 0.633, "its_standard_error_over_the_cells": 0.02, "by_cell_at_300_k_w_per_m_k": {"1": 0.674, "2": 0.637, "3": 0.677, "4": 0.633, "5": 0.631, "6": 0.545}, "thermal_diffusivity_at_300_k_mm2_per_s": 0.274, "by_temperature_w_per_m_k": {"100 K": 0.364, "150 K": 0.473, "200 K": 0.546, "250 K": 0.597, "300 K": 0.633, "400 K": 0.678, "500 K": 0.704, "600 K": 0.719}}, "minimum_thermal_conductivity": {"method": "Cahill and Pohl's formula, for comparison, with the speeds of sound from Voigt's averages of VASP's r²SCAN+rVV10 elastic constants. For those a learned potential proposed how the ions follow a strain.", "known_error": "For about 75 oxides and nitrides, the value at 300 K was a median 1.0 times the measured one, and 0.7 to 1.6 for eight in ten. Such cells' Young's moduli average about a fifth under the measured ones, so the speeds are probably a tenth low.", "longitudinal_and_transverse_speeds_km_per_s": [4.55, 2.37], "at_300_k_w_per_m_k": 0.84, "at_high_temperature_w_per_m_k": 0.92}, "thermodynamics": {"method": "Our harmonic sums over the same r²SCAN+rVV10 modes of our DFT code, at constant volume.", "known_error": "They weren't checked against measurements. They leave out anharmonicity, expansion, the glass transition and the configurational entropy.", "heat_capacity_j_per_g_k": {"100 K": 0.161, "150 K": 0.233, "200 K": 0.289, "250 K": 0.332, "300 K": 0.364, "400 K": 0.407, "500 K": 0.432, "600 K": 0.448}, "vibrational_entropy_at_300_k_j_per_k_and_mole_of_atoms": 20.4, "zero_point_energy_mev_per_atom": 71.4}, "vibrations": {"method": "Our sums over the same harmonic r²SCAN+rVV10 modes and Allen–Feldman diffusivities of our DFT code, with the cells pooled. A participation ratio is 1 where all atoms share a mode's energy equally.", "known_error": "They weren't checked against measurements. In four cells of various glasses, VASP's wavenumbers agreed within about 5 cm⁻¹ (root mean square). So small a cell describes the lowest band poorly, and overstates a localised mode's participation ratio.", "columns": ["per cent of the modes", "their mean diffusivity in mm²/s", "per cent of the conductivity at 300 K", "their mean participation ratio at Γ", "per cent of the infrared intensity at Γ, by the Born charges of every cell"], "by_wavenumber_per_cm": {"0 to 100": [10.9, 0.486, 25.8, 0.24, 1.1], "100 to 200": [19.2, 0.343, 31.2, 0.34, 5.8], "200 to 300": [16.2, 0.246, 17.6, 0.37, 10.4], "300 to 400": [12.4, 0.197, 9.6, 0.3, 11.9], "400 to 500": [11.3, 0.179, 6.9, 0.23, 14.7], "500 to 600": [9.3, 0.154, 4.1, 0.19, 13.7], "600 to 700": [6.8, 0.154, 2.4, 0.13, 12.8], "700 to 800": [5.1, 0.141, 1.4, 0.1, 10.2], "800 to 900": [4.2, 0.126, 0.8, 0.09, 10.6], "900 to 1000": [3.0, 0.078, 0.3, 0.07, 5.6], "1000 to 1100": [1.4, 0.053, 0.1, 0.04, 2.9], "1100 to 1200": [0.1, 0.023, 0.0, 0.02, 0.4]}}, "dielectric_response": {"method": "Perturbation theory in r²SCAN+rVV10 by our DFT code, on a shifted 2×2×2 mesh, with the ions' part from the harmonic modes at Γ. One soft mode can dominate that part in a cell, so these are medians over every cell.", "known_error": "These weren't themselves checked against measurements. In 356 oxide cells both constants were a median 2% above those of a method in VASP, whose static constant erred by about 25% against measured oxides. That one was 1.6 to 1.8 times too high for five of nine films with much La or Zr, and only 0.4 to 0.6 of the four highest measured constants, those of Nb₂O₅, SrTa₂O₆, LaLuO₃ and a bismuth borate.", "electronic_dielectric_constant": 3.98, "static_dielectric_constant": 14.0, "mean_born_charges_e": {"In": 3.47, "O": -2.02, "Si": 3.46, "Sn": 4.11, "W": 5.26}}, "run_times": ["r²SCAN+rVV10 relaxation, perturbation theory with a field and Allen–Feldman sums in our DFT code, 6 runs (96 to 104 atoms): 414 to 751 s each on 16 vCPUs (AMD EPYC, Intel Xeon)."]}